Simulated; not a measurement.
{"film": "amorphous In–Ga–Zn oxide (In:Ga:Zn = 3:1:2)", "defect": "an oxygen vacancy", "method": "Plane-wave PAW DFT in VASP 6.6.1, with the potentials In_d, Ga_d_GW, Zn, O and H, at 450 eV, in a periodic amorphous cell of about 72 metal atoms, made self-consistent at the one k-point (¼, ¼, ¼). Each run begins with a rough one in PBEsol, which in a charged cell gives a BRMIX warning, as it starts from neutral atoms. Every run is a single point at a structure that r²SCAN relaxed in our DFT code, in a cell that a learned potential had quenched. A defect's structure is a minimum from a search about one site. It needn't be the lowest there, nor its charge the stable one. The cell has one defect for about 100 O, and a uniform background cancels any charge. Its O are matched to the perfect film's by the least movement, which also names any vacant site, and a distance from the defect is from the nearest of that site and its H. r²SCAN and LAK are meta-GGAs, and HSE06 is a screened hybrid. A shift is a core electron's binding energy, as XPS sees it, less its element's mean in the perfect cell. An initial-state shift has no hole, and is that of the depth of r²SCAN's 1s level, for the metals too. A shift with the hole comes from the cost in total energy of taking an electron from one atom's O 1s, In 3d, Ga 2p or Zn 2p shell and out of the cell, while the valence electrons relax, without spin, and the atoms and the other core electrons are held. That cost less the 1s level's depth is set against its mean over eight O, or two atoms of that metal, drawn at random from the perfect cell, and the difference is added to the initial-state shift. A defect's cell is aligned with the perfect one on the levels of the half of the atoms that lie furthest from the defect. The atoms described are any hydroxyl's O, the nearest metal to any H on metal and, where electrons are trapped, the nearby metal or pair of metals whose spheres gain most s electrons in r²SCAN. Beside an H, those must also match the metals that hold the electrons in our DFT code. If that leaves no O or no metal, the most changed one is added, which is that within 4 Å whose 1s level the defect moves most, up or down. In, Ga and Zn count as bonded to O within 2.65, 2.35 and 2.5 Å, and to H within 2.45, 2.2 and 2.25, and H to O within 1.3.", "film's_making": "The film is modelled by 7 cubic, periodic and stoichiometric cells of 168 atoms, with no surface and no hydrogen of their own. A learned potential cooled each from a melt, at 10 K/ps from 1,900 to 700 K, at no pressure. 1 more of this film's cells was dropped for beginning to crystallise. r²SCAN relaxed the cells to zero pressure, though a cube keeps a shear stress of about 1 GPa, and aged them: it put a vacancy (neutral, and +2) or a proton at each O, or a hydride beside each metal atom, relaxed, undid that and relaxed again, and kept any form that was over 0.04 eV lower with no O–O or metal–metal bond. A wider search can still find lower ones. A sputtered or ALD film isn't made so, and its structure may differ.", "known_errors": "An initial-state shift can have the wrong sign beside a defect: in our first 450 or so defects, r²SCAN's hole added 0.4 to 1.0 eV at a hydroxyl, and took 0.3 to 1.0 eV from a metal with trapped electrons, 0.2 ± 0.1 from a hydride's metal and 0.1 ± 0.2 from an O beside a vacancy. Beside a charged defect that was alone, with no free carriers, the shifts would be roughly 0.2 eV higher for each positive charge and lower for each negative one, which can be 100% of them, and that isn't added. The few drawn atoms leave the zero of the shifts with a hole unsure by about 0.04 eV, or 8% of a shift of 0.5 eV. In five defects' cells, a cutoff of 600 eV or four k-points moved r²SCAN's shifts by at most 0.01 eV, or 2% of their mean size. Between gases, such shifts were within about 5% of those of PySCF with all electrons, though each metal had only two or three gases. No larger cell was tried, and no second code has repeated a film.", "lab_check": "Against hydroxyls' measured O 1s shifts in eight crystalline hydroxides and oxyhydroxides, r²SCAN's were 14% (0.16 eV) off on average, mostly too small, which passes our bar of 25%. LAK's and HSE06's were 12% off. In amorphous InGaZnO₄, ZnGa₂O₄ and ZnAl₂O₄, seven separations of O 1s from a metal's line, less the same in that metal's own oxide, were 92% (0.23 eV) off in r²SCAN, which misses that bar, though the sources themselves scatter by 0.1 to 0.3 eV. The shifts of metal–metal bonds in GaSe and InSe had the right sign and were 33% too small, but are too few for a test. No shift at a vacancy or a hydride was checked.", "series": "XPS shifts: oxygen vacancies in amorphous In–Ga–Zn oxide (In:Ga:Zn = 3:1:2)", "cell": {"name": "cell 4, site 139", "atoms_with_no_defect": "In36 Ga12 Zn24 O96", "side_Å": 12.93, "film's_density_g/cm³": 6.19}, "charge": "0", "metals_about_the_vacant_site_in_the_perfect_film": "InGaZn2", "atoms_within_4_Å_of_the_defect_or_described_below,_by_their_numbers_in_this_cell,_xyz_in_Å": "the vacant site: 0.00 0.00 0.00; Ga 42: 1.39 -0.08 -0.98; In 32: 0.97 -0.65 1.47; O 158: 0.90 1.72 -1.34; Zn 56: 0.26 2.26 0.87; O 99: 0.07 1.05 2.46; O 118: 0.69 -1.02 -2.41; Zn 62: -1.09 1.97 -1.75; O 140: 0.40 -2.73 0.91; Zn 64: -2.76 -0.71 -0.58; O 102: -2.06 0.26 -2.20; O 81: -1.37 2.74 0.00; O 105: -2.84 0.27 1.22; O 165: -2.27 -2.52 -0.51; O 117: 3.20 -0.52 -1.21; O 113: 2.99 0.49 1.78; Zn 59: -1.85 0.94 2.85; Zn 60: -0.47 -0.07 -3.55; Zn 52: -3.17 2.09 0.53; O 101: 1.71 3.40 1.17; O 150: 1.76 -1.70 3.15", "about_this_form": ["In r²SCAN this form's highest filled level lies 0.3 to 0.7 eV under the conduction edge. ", "The film doesn't go back once this defect is undone, so its changes include a lasting rearrangement."], "atoms": [{"line": "O 1s of atom 158", "is": "the most changed O within 4 Å", "neighbours_(and_how_many_O_each_metal_has)": "Ga at 1.89 Å (4 O), Ga at 1.90 Å (3 O), Zn at 2.05 Å (4 O), Zn at 2.37 Å (4 O)", "from_the_defect_Å": 2.36, "in_the_perfect_film": "Ga at 1.87 Å (4 O), Ga at 1.97 Å (5 O), Zn at 2.00 Å (4 O), In at 2.63 Å (6 O)", "moved_from_there_Å": 0.88, "initial-state_shift_in_r²SCAN_eV": 0.64, "of_which_the_change_from_the_perfect_film_eV": 0.81, "shift_with_the_hole_eV": {"r²SCAN": 0.61, "LAK": 0.58, "HSE06": 0.6}}, {"line": "In 3d of atom 32", "is": "a metal with a share of the trapped electrons", "neighbours": "O at 2.13, 2.16, 2.23 and 2.34 Å; nearest metal Ga at 2.55 Å", "from_the_defect_Å": 1.88, "in_the_perfect_film": "O at 2.10, 2.11, 2.12, 2.12 and 2.13 Å; nearest metal Zn at 2.94 Å", "moved_from_there_Å": 0.42, "s_electrons_gained_in_r²SCAN": 0.12, "initial-state_shift_in_r²SCAN_eV": 0.45, "of_which_the_change_from_the_perfect_film_eV": 0.3, "shift_with_the_hole_eV": {"r²SCAN": 0.03, "LAK": 0.0, "HSE06": -0.01}}, {"line": "Ga 2p of atom 42", "is": "a metal with a share of the trapped electrons", "neighbours": "O at 1.85, 1.88 and 1.90 Å; nearest metal In at 2.55 Å", "from_the_defect_Å": 1.7, "in_the_perfect_film": "O at 1.84, 1.85, 1.87 and 1.88 Å; nearest metal Zn at 2.92 Å", "moved_from_there_Å": 0.45, "s_electrons_gained_in_r²SCAN": 0.1, "initial-state_shift_in_r²SCAN_eV": 0.31, "of_which_the_change_from_the_perfect_film_eV": 0.26, "shift_with_the_hole_eV": {"r²SCAN": -0.16, "LAK": -0.25, "HSE06": -0.18}}], "other_atoms_within_4_Å": {"columns": "the atom (and its neighbours), its distance from the defect in Å, its initial-state shift in r²SCAN, and the change in that from the perfect film, in eV", "rows": ["Zn 56 (4 O) 2.43 0.41 0.26", "O 99 (InZn3) 2.68 0.44 0.14", "O 118 (Ga2Zn) 2.70 0.38 0.34", "Zn 62 (4 O) 2.86 0.34 0.40", "O 140 (In3Zn) 2.91 -0.40 -0.36", "Zn 64 (4 O) 2.91 -0.21 -0.01", "O 102 (InZn3) 3.02 0.46 0.29", "O 81 (GaZn3) 3.06 0.32 -0.07", "O 105 (InZn3) 3.10 0.26 0.14", "O 165 (InZn2) 3.43 -0.88 -0.43", "O 117 (In2Ga) 3.46 0.15 -0.05", "O 113 (In3Ga, was In2Ga) 3.51 -0.06 0.23", "Zn 59 (4 O) 3.53 0.14 0.06", "Zn 60 (4 O) 3.58 0.43 0.41", "Zn 52 (4 O) 3.84 0.32 0.02", "O 101 (Ga2Zn) 3.98 -0.49 -0.42", "O 150 (In3Zn) 3.99 0.51 0.29"]}, "initial-state_shifts_in_r²SCAN_of_the_cell's_95_O": {"mean_change_from_the_perfect_film_of_the_12_within_4_Å_eV": 0.08, "greatest_eV": {"here": 1.18, "at_the_same_sites_in_the_perfect_film": 1.11}, "number_over_+0.8_eV": {"here": 2, "at_the_same_sites_in_the_perfect_film": 3}}, "mean_seconds_for_one_hole_on_16_vCPUs,_with_the_last_two_starting_from_r²SCAN's_orbitals": {"the start in PBEsol": 259, "r²SCAN": 403, "LAK": 484, "HSE06": 3076}, "run_times": ["r²SCAN ground state, with core levels and field gradients, in VASP, 2 runs (167 to 168 atoms): 888 to 1,009 s each on 16 vCPUs (AMD EPYC, Intel Xeon).", "single points with a core hole in r²SCAN, then LAK, then HSE06, in VASP, 3 runs (167 atoms): 3,523 to 5,188 s each on 16 vCPUs (AMD EPYC, Intel Xeon).", "LAK ground state, with core levels and field gradients, in VASP (167 atoms): 1,688 s on 16 vCPUs (Intel Xeon).", "HSE06 ground state, with core levels and field gradients, in VASP (167 atoms): 3,865 s on 16 vCPUs (AMD EPYC)."]}